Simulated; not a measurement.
{"formula": "CaCF", "space_group": "C2/m", "property": "relaxed structure and formation energy", "method": {"name": "r²SCAN", "program": "dft", "known_error": "On oxides and halides in our tests, it missed measured formation enthalpies by 0.07 eV per atom and volumes by 1% on average. Its competing phases and elements may have used any of our builds. Put on one zero, their energies agreed within 0.13 meV per atom in nine of ten, but about one magnetic run in fifty ended in another state."}, "notes": ["A learned potential took the relaxation's first steps, and DFT finished it. No distortion of lower symmetry was looked for, except any that an order of spins or orbitals brings, so the crystal may be unstable against one.", "The hull is built from a list of measured and predicted phases of these elements, in the same method. Most of those were relaxed by a learned potential and then loosely by DFT, which in a few left the potential's cell as it was.", "The formation energy is relative to fcc Ca, graphite and F₂ molecules.", "Our list of phases has no other structure of this formula, so none was compared.", "The gap in r²SCAN is typically 20 to 30% too narrow, by our tests."], "structure": {"cell": {"a": 6.716, "b": 3.851, "c": 6.878, "beta": 95.93}, "sites": [["Ca", "4i", 0.1462, 0, 0.2696], ["C", "4i", 0.448, 0, 0.07], ["F", "4i", 0.179, 0, 0.6126]], "relaxed_in": "r²SCAN", "before_relaxation": {"source": "a calculated one from the Alexandria database", "space_group": "C2/m", "cell": {"a": 6.769, "b": 3.889, "c": 6.942, "beta": 95.86}, "sites": [["Ca", "4i", 0.1472, 0, 0.2677], ["C", "4i", 0.4474, 0, 0.0696], ["F", "4i", 0.1793, 0, 0.6138]]}}, "values": {"formation_energy_eV_per_atom": -2.176, "energy_above_hull_meV_per_atom": 63, "cohesive_energy_eV_per_atom": 5.7, "band_gap_eV": 4.01, "gap_is_direct": false, "least_direct_gap_eV": 4.22, "density_g_per_cm3": 2.67, "volume_Å3_per_atom": 14.74, "magnetic_order": "none", "dimensions_of_bonding": 3, "is_polar": false, "nearest_neighbours_Å": {"C–C": 1.25, "Ca–F": 2.35}, "neighbours": {"Ca": "4 F (3 at 2.35 and 1 at 2.41 Å) and 3 C (1 at 2.56 and 2 at 2.64 Å) [2 more C at 3.04 Å]", "C": "1 C at 1.25 Å and 3 Ca (1 at 2.56 and 2 at 2.64 Å)", "F": "4 Ca (3 at 2.35 and 1 at 2.41 Å)"}, "shortest_distances_of_other_pairs_Å": {"Ca–Ca": 3.85}, "lowest_mixture_of_other_formulas": [{"formula": "CaF2", "space_group": "Fm-3m", "share_of_atoms": 0.5, "formation_energy_eV_per_atom": -4.245, "structure_is_from": "the Materials Project"}, {"formula": "Ca2C3", "space_group": "C2/m", "share_of_atoms": 0.417, "formation_energy_eV_per_atom": -0.28, "structure_is_from": "our own calculations"}, {"formula": "C", "share_of_atoms": 0.083}], "energy_above_that_mixture_meV_per_atom": 63}, "notes_on_the_results": {"notes": ["Through its 3 C and 4 F, Ca shares edges with 9 Ca.", "No moments survive from a start with parallel spins.", "The band gap is indirect, from a point near k = (0.55, 0, −0.35) to the zone-boundary point k = (0.5, 0.5, 0). The least direct gap lies at the zone-boundary point k = (0.5, 0.5, 0). Here k is in the reciprocal axes of the conventional cell."]}, "run_times": {"relaxation_and_ground_state": ["The learned potential PET-MAD, first guess at the structure, which DFT may not use (6 atoms): 10 s on 4 vCPUs (AMD EPYC).", "r²SCAN single point, 2 runs (6 atoms): 7 s (108 k-points, spin-polarised) and 10 s (500 k-points) on 4 vCPUs (AMD EPYC).", "r²SCAN relaxation (6 atoms, 108 k-points, 6 steps): 9 s on 4 vCPUs (AMD EPYC).", "r²SCAN single point with band energies, 3 runs (6 atoms, 108 k-points): from 6 s (bands at 34 k-points) to 8 s (bands at 204 k-points) on 4 vCPUs (AMD EPYC), summing to 20 s.", "Together these used 3.7 vCPU-minutes."]}}